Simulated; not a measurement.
{"formula": "EuGa2", "space_group": "P6/mmm", "property": "magnetic moments under pressure", "method": {"name": "r²SCAN, from cells of slightly less and more volume with the shape and atoms relaxed, at 0 K", "program": "dft", "known_error": "In our tests of r²SCAN on three strongly magnetic metals, the net moment's fall with pressure was within 12% of the measured one in two of them, but three times too small in YFe₂, and in 29 crystals whose d ln m/d ln V was 1 or more, another meta-GGA found no magnetic order in half, and typically differed by a factor of two in the rest."}, "notes": ["The remaining notes are on the crystal's structure and ground state.", "r²SCAN puts Eu's filled 4f levels too high, which narrows the gap of a compound of divalent Eu or closes it, and its volume can be 5% too small.", "r²SCAN can choose the wrong magnetic order in a metal."], "structure": {"cell": {"a": 4.271, "c": 4.512}, "sites": [["Eu", "1a", 0, 0, 0], ["Ga", "2d", "1/3", "2/3", 0.5]], "relaxed_in": "r²SCAN", "starting_structure": "a calculated one from the Materials Project"}, "values": {"log_moment_slope_with_log_volume": 0.03, "hydrostatic_bulk_modulus_GPa": 48.6}, "ground_state": {"method": "r²SCAN", "program": "dft", "energy_above_hull_meV_per_atom": 0, "magnetic_order": "antiferromagnetic"}, "notes_on_the_results": {"notes": ["With 2% less and more volume (steps of 0.02 in ln V), and the shape and atoms relaxed, in the same magnetic order, the pressure changes by +1.01 and −0.93 GPa, which is a bulk modulus of 48.6 GPa. Each 1% of volume changes a by 0.22% and c by 0.56%.", "The integral of the spin density's size, which is 2.37 μB per atom, changes by −0.06% when squeezed and by +0.07% when stretched, so d ln m/d ln V is 0.03."]}, "run_times": {"this_property": ["r²SCAN relaxation in a fixed cell, 6 runs (12 atoms, 320 k-points, spin-polarised): from 22 s (1 step) to 42 s (3 steps) on 16 vCPUs (AMD EPYC), summing to 3.2 min."]}}